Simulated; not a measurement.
{"formula": "Eu3GdAl8", "space_group": "R3m", "property": "relaxed structure and formation energy", "method": {"name": "r²SCAN", "program": "dft", "known_error": "On alloys and other crystals with few anions or none in our tests, it missed measured formation enthalpies by 0.05 eV per atom and volumes by 1.5% on average. Its competing phases and elements may have used any of our builds. Put on one zero, their energies agreed within 0.13 meV per atom in nine of ten, but about one magnetic run in fifty ended in another state."}, "notes": ["A learned potential took the relaxation's first steps, and DFT finished it. No distortion of lower symmetry was looked for, except any that an order of spins or orbitals brings, so the crystal may be unstable against one.", "The hull is built from a list of measured and predicted phases of these elements, in the same method. Most of those were relaxed by a learned potential and then loosely by DFT, which in a few left the potential's cell as it was.", "The states at the Fermi level are averaged over about 0.1 eV.", "A label such as Eu1 counts that element's sites, in the structure's order.", "Our list of phases has no other structure of this formula, so none was compared.", "r²SCAN puts Eu's filled 4f levels too high, which narrows the gap of a compound of divalent Eu or closes it, and its volume can be 5% too small.", "r²SCAN can choose the wrong magnetic order in a metal."], "values": {"formation_energy_eV_per_atom": -0.468, "energy_above_hull_meV_per_atom": 6, "cohesive_energy_eV_per_atom": 3.74, "band_gap_eV": 0.0, "states_at_fermi_level_per_eV_per_atom": 0.59, "unenhanced_sommerfeld_coefficient_mJ_per_K2_per_mol_of_atoms": 1.39, "density_g_per_cm3": 5.38, "volume_Å3_per_atom": 21.31, "magnetic_order": "antiferromagnetic", "kind_of_order_is_decided_in_this_method": true, "net_moment_μB_per_formula_unit": 0.0, "dimensions_of_bonding": 3, "is_polar": true, "nearest_neighbours_Å": {"Al–Al": 2.8, "Eu–Al": 3.28, "Gd–Al": 3.28}, "neighbours": {"Eu1": "12 Al (6 at 3.28, 3 at 3.30 and 3 at 3.32 Å), 1 Eu at 3.43 Å and 3 Gd at 3.48 Å", "Eu2": "12 Al (3 at 3.32, 6 at 3.33 and 3 at 3.34 Å) and 4 Eu (1 at 3.43 and 3 at 3.46 Å)", "Eu3": "12 Al (6 at 3.32 and 6 at 3.35 Å), 3 Eu at 3.46 Å and 1 Gd at 3.47 Å", "Gd": "12 Al (3 at 3.28, 6 at 3.29 and 3 at 3.32 Å) and 4 Eu (1 at 3.47 and 3 at 3.48 Å)", "Al1": "6 Al at 2.80 Å, 3 Gd at 3.32 Å and 3 Eu at 3.32 Å [icosahedron]", "Al2": "6 Al (3 at 2.84 and 3 at 2.85 Å) and 6 Eu at 3.32 Å [icosahedron]", "Al3": "6 Al at 2.80 to 2.85 Å, 2 Gd at 3.29 Å and 4 Eu (1 at 3.30, 1 at 3.34 and 2 at 3.35 Å) [icosahedron]", "Al4": "6 Al (1 at 2.80, 2 at 2.82 and 3 at 2.84 Å), 1 Gd at 3.28 Å and 5 Eu (2 at 3.28, 1 at 3.32 and 2 at 3.33 Å) [icosahedron]"}, "lowest_mixture_of_other_formulas": [{"formula": "EuAl2", "space_group": "Fd-3m", "share_of_atoms": 0.75, "formation_energy_eV_per_atom": -0.442, "structure_is_from": "the Materials Project"}, {"formula": "GdAl2", "space_group": "Fd-3m", "share_of_atoms": 0.25, "formation_energy_eV_per_atom": -0.568, "structure_is_from": "the Materials Project"}], "energy_above_that_mixture_meV_per_atom": 6}, "structure": {"cell": {"a": 5.662, "c": 27.63}, "sites": [["Eu", "3a", 0, 0, 0], ["Eu", "3a", 0, 0, 0.124], ["Eu", "3a", 0, 0, 0.4982], ["Gd", "3a", 0, 0, 0.6237], ["Al", "3a", 0, 0, 0.3116], ["Al", "3a", 0, 0, 0.8112], ["Al", "9b", 0.1661, 0.8339, 0.896], ["Al", "9b", 0.1674, 0.8326, 0.3936]], "relaxed_in": "r²SCAN", "before_relaxation": {"source": "a guess, made by putting other elements into another crystal's structure, and relaxing or resizing it with learned potentials", "space_group": "R3m", "cell": {"a": 5.664, "c": 27.628}, "sites": [["Eu", "3a", 0, 0, 0], ["Eu", "3a", 0, 0, 0.1234], ["Eu", "3a", 0, 0, 0.4969], ["Gd", "3a", 0, 0, 0.6231], ["Al", "3a", 0, 0, 0.3108], ["Al", "3a", 0, 0, 0.8109], ["Al", "9b", 0.1659, 0.8341, 0.8955], ["Al", "9b", 0.1676, 0.8324, 0.393]]}}, "notes_on_the_results": {"notes": ["The formation energy is relative to distorted bcc Eu (antiferromagnetic in r²SCAN), ferromagnetic hcp Gd and fcc Al.", "The relaxed crystal is itself among the listed phases, one built by analogy with a form of Ca₃GdAl₈."]}, "run_times": {"relaxation_and_ground_state": ["The learned potential PET-OMat, first guess at the structure, which DFT may not use (12 atoms): 12 s on 4 vCPUs (AMD EPYC).", "r²SCAN single point, 10 runs (12 atoms, spin-polarised): from 19 s (32 k-points) to 53 s (196 k-points, light settings) on 4 vCPUs (Intel Xeon), summing to 5.4 min.", "r²SCAN single point, 27 runs (spin-polarised): from 10 s (24 atoms, 98 k-points, light settings) to 44 s (24 atoms, 100 k-points, light settings) on 16 vCPUs, summing to 11 min.", "r²SCAN relaxation, 2 runs (196 k-points, spin-polarised, 4 steps): 22 s (12 atoms) and 61 s (24 atoms) on 16 vCPUs (Intel Xeon).", "r²SCAN single point with band energies (24 atoms, 196 k-points, bands at 59 k-points, spin-polarised): 2.2 min on 16 vCPUs (Intel Xeon).", "Together these used 4.3 vCPU-hours."]}}